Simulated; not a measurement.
{"formula": "Rb4AuBr3", "space_group": "Cmmm", "property": "effective masses", "method": {"name": "r²SCAN+rVV10 without spin–orbit coupling or phonons, as the bare bands' conductivity masses, averaged over each edge's carriers at 300 K", "program": "The DFT code and BoltzTraP2 26.3.1", "known_error": "We have no test on bands as narrow as its holes', whose masses depend strongly on the functional, and whose real carriers often hop as small polarons, while in our tests the electrons' masses of 12 semiconductors were 8% off HSE06's."}, "notes": ["A carrier's mass is the harmonic mean over directions.", "The distance to the next band is the least at one k-point, among the states within 0.1 eV of the edge.", "Spin–orbit coupling on its heavy atoms can change the masses markedly.", "Values are capped at 50 mₑ. A heavier mass is only rough, and the interpolation's noise can make it far too light.", "Coordinates of k are in the reciprocal axes of the conventional cell.", "The remaining notes are on the crystal's structure and ground state.", "In our tests on compounds of Rh, Ir, Pd, Pt or Au with oxygen or a halogen, the gap in r²SCAN+rVV10 was typically 30 to 50% narrower than HSE06's, which may itself be too wide."], "structure": {"cell": {"a": 9.71, "b": 13.702, "c": 4.833}, "sites": [["Rb", "4g", 0.2483, 0, 0], ["Rb", "4j", 0, 0.2494, 0.5], ["Au", "2c", 0.5, 0, 0.5], ["Br", "2d", 0, 0, 0.5], ["Br", "4e", 0.25, 0.25, 0]], "relaxed_in": "r²SCAN+rVV10", "starting_structure": "a calculated one from the Alexandria database"}, "values": {"electron_mass_mₑ": 0.85, "electron_masses_by_direction_mₑ": {"along c": 0.42, "along b": 1.4, "along a": 2.5}, "electron_density_of_states_mass_mₑ": 1.3, "effective_density_of_conduction_states_at_300_K_per_cm3": 3.8e+19, "conduction_bottom_at": "zone-boundary point k = (0, 0, 0.5)", "distance_to_the_next_conduction_band_eV": 0.57, "hole_mass_mₑ": 4.0, "hole_masses_by_direction_mₑ": {"along c": 1.5, "along b": 23, "along a": "over 50"}, "hole_density_of_states_mass_mₑ": 7.4, "effective_density_of_valence_states_at_300_K_per_cm3": 5.1e+20, "valence_top_at": "zone-boundary point k = (0, 0, 0.5)", "distance_to_the_next_valence_band_eV": 0.85}, "ground_state": {"method": "r²SCAN+rVV10", "program": "dft", "energy_above_hull_meV_per_atom": 33, "magnetic_order": "none"}, "notes_on_the_results": {"notes": ["Holes, whose edge lies at the zone-boundary point k = (0, 0, 0.5): 1.46 mₑ along c, 23.4 along b and 73 along a, with a harmonic mean of 4.05. Their density-of-states mass, with all bands and valleys, is 7.45 mₑ. At the edge's own wavevector, the next band lies 0.94 eV lower. Among the states within 0.1 eV of the edge, that vertical distance falls to about 0.85 eV."]}, "run_times": {"this_property": ["r²SCAN+rVV10 single point with band energies, 3 runs (8 atoms, 32 k-points): from 5 s (bands at 6 k-points) to 19 s (bands at 42 k-points) on 4 vCPUs, summing to 37 s.", "r²SCAN+rVV10 single point with band energies, 4 runs (8 atoms, 32 k-points): from 8 s (bands at 198 k-points) to 23 s (bands at 320 k-points) on 16 vCPUs (Intel Xeon), summing to 59 s.", "BoltzTraP2, band interpolation and Boltzmann transport (8 atoms, 3 bands, 475 irreducible k-points): 12 s on 4 vCPUs (AMD EPYC).", "Together these used 19 vCPU-minutes."]}}